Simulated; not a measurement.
{"formula": "CsH", "space_group": "Fm-3m", "property": "the cohesive energy", "method": {"name": "diffusion Monte Carlo on cohesion, starting from the crystal as relaxed in r²SCAN+rVV10", "program": "QMCPACK 4.4.0; Quantum ESPRESSO 7.5", "as_run": ["QMCPACK calculated the energy by diffusion Monte Carlo, with the nodes of LDA's orbitals, for the structure that r²SCAN+rVV10 relaxed, and moved no atom."], "by_quantity": ["cohesive energy: diffusion Monte Carlo"], "in_general": "Fixed-node diffusion Monte Carlo on LDA's orbitals with ccECP pseudopotentials, extrapolated from two supercells and two time steps, without vibrations or spin–orbit coupling. In our tests this set-up missed twelve simple crystals' measurements without zero-point energy (Goldzak et al., 2022) by 0.05 eV per atom on average and 0.12 at most. r²SCAN's average was 0.06. This set-up missed some compounds of Ti or later groups' metals by up to 0.8. Quantum ESPRESSO gives the crystal's orbitals and size corrections, and QMCPACK its energy. The free atoms are QMCPACK's on PySCF's orbitals, or PySCF's alone for H, Li, Be, Na and Mg. Our own scripts extrapolate the energies.", "caveats": ["The error is that of the walks' statistics and of the extrapolation from two supercells to an endless crystal, with an allowance for the fixed nodes and the pseudopotentials. That allowance, 0.06 eV per atom, mostly cancels between two forms of one formula. But a run scatters by about 0.02, or about its statistical error where that is larger, and such scatter doesn't cancel."]}, "notes": ["QMCPACK calculated the energy by diffusion Monte Carlo, with the nodes of LDA's orbitals, for the structure that r²SCAN+rVV10 relaxed, and moved no atom.", "The error is that of the walks' statistics and of the extrapolation from two supercells to an endless crystal, with an allowance for the fixed nodes and the pseudopotentials. That allowance, 0.06 eV per atom, mostly cancels between two forms of one formula. But a run scatters by about 0.02, or about its statistical error where that is larger, and such scatter doesn't cancel. The statistical error is a chosen aim, which longer walks would lower."], "values": {"cohesive_energy_by_diffusion_Monte_Carlo_in_eV_per_atom": 1.8, "correction_by_diffusion_Monte_Carlo_to_the_cohesive_energy_in_eV_per_atom": -0.05}, "structure": {"cell": {"a": 6.285}, "sites": [["Cs", "4a", 0, 0, 0], ["H", "4b", 0.5, 0.5, 0.5]], "relaxed_in": "r²SCAN+rVV10", "starting_structure": "a measured one from the Crystallography Open Database"}, "notes_on_the_results": {"notes": ["Cohesive energy by diffusion Monte Carlo: 1.80 ± 0.07 eV per atom, from free atoms with the same pseudopotentials, without zero-point motion.", "r²SCAN+rVV10 itself gives 1.85 eV per atom, so the correction by diffusion Monte Carlo is −0.05 ± 0.07.", "The walks were in supercells of 12 and 54 atoms at a time step of 0.025 Ha⁻¹, and in the smaller at 0.05 too. Their cohesive energies were first corrected in LDA, by +0.014 and +0.001 eV per atom for their k-points, and by −0.372 and −0.083 for their size, after Kwee, Zhang and Krakauer (2008). The extrapolation to an endless crystal then changes the larger's by +0.020, and that to no time step by −0.024. The walks' statistics alone give an error of 0.015."], "on_the_method": {"uncertainty_of_the_calculation": {"cohesive energy": "0.07 eV per atom"}}}, "run_times": {"this_calculation": ["Quantum ESPRESSO, LDA ground states without and with the KZK finite-size correction (2 atoms, 6×6×6 k-mesh, 180 Ry cutoff): 10 s on 16 vCPUs (Intel Xeon)."]}}